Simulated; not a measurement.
{"formula": "SrCuAs2O7", "space_group": "P2_1/c", "property": "effective masses", "method": {"name": "r²SCAN without spin–orbit coupling or phonons, as the bare bands' conductivity masses, averaged over each edge's carriers at 300 K", "program": "The DFT code and BoltzTraP2 26.3.1", "known_error": "We have no test on magnets or on bands as narrow as its electrons' and holes', whose masses depend strongly on the functional, and whose real carriers often hop as small polarons."}, "notes": ["A carrier's mass is the harmonic mean over directions.", "The distance to the next band is the least at one k-point, among the states within 0.1 eV of the edge.", "The moments are held in their order, which a real crystal may have lost at 300 K. Another order, even of nearly the same energy, can halve or double a heavy mass.", "Values are capped at 50 mₑ. A heavier mass is only rough, and the interpolation's noise can make it far too light.", "Coordinates of k are in the reciprocal axes of the conventional cell.", "The remaining notes are on the crystal's structure and ground state.", "r²SCAN can choose the wrong magnetic order, or give one to a crystal that really has none."], "caution": "Some of these results are doubtful; see the notes after them.", "structure": {"cell": {"a": 5.603, "b": 8.278, "c": 13.851, "beta": 111.9}, "sites": [["Sr", "4e", 0.0055, 0.1608, 0.216], ["Cu", "4e", 0.3228, 0.6392, 0.6188], ["As", "4e", 0.3311, 0.1864, 0.0059], ["As", "4e", 0.4045, 0.0296, 0.6571], ["O", "4e", 0.0977, 0.1619, 0.8909], ["O", "4e", 0.1589, 0.0512, 0.6951], ["O", "4e", 0.2778, 0.0955, 0.1056], ["O", "4e", 0.3144, 0.1057, 0.5311], ["O", "4e", 0.3274, 0.627, 0.7655], ["O", "4e", 0.3604, 0.6508, 0.4819], ["O", "4e", 0.4961, 0.1599, 0.3472]], "relaxed_in": "r²SCAN", "starting_structure": "a calculated one from the Materials Project"}, "values": {"electron_mass_mₑ": 36, "electron_masses_by_direction_mₑ": {"at 11° from c": 16, "at 11° from the normal to the bc plane": "over 50", "along b": "over 50"}, "electron_density_of_states_mass_mₑ": 17, "effective_density_of_conduction_states_at_300_K_per_cm3": 1.7e+21, "conduction_bottom_at": "zone-boundary point k = (0.5, 0.5, 0)", "distance_to_the_next_conduction_band_of_its_spin_eV": 0.0, "hole_mass_mₑ": 9.0, "hole_masses_by_direction_mₑ": {"at 3° from a": 3.5, "at 3° from the normal to the ab plane": 29, "along b": "over 50"}, "hole_density_of_states_mass_mₑ": 8.1, "effective_density_of_valence_states_at_300_K_per_cm3": 5.8e+20, "valence_top_at": "zone-boundary point k = (0.5, 0.5, 0)", "distance_to_the_next_valence_band_of_its_spin_eV": 0.0}, "ground_state": {"method": "r²SCAN", "program": "dft", "energy_above_hull_meV_per_atom": 0, "magnetic_order": "antiferromagnetic"}, "notes_on_the_results": {"notes": ["Electrons, whose edge lies at the zone-boundary point k = (0.5, 0.5, 0): 15.8 mₑ at 11° from c, 61 at 11° from the normal to the bc plane and 270 along b, with a harmonic mean of 36.0. Their density-of-states mass, with all bands and valleys, is 16.6 mₑ. At the edge's own wavevector, the next band of its spin lies 0.08 eV higher. Among the states within 0.1 eV of the edge, that vertical distance falls to zero.", "Holes, whose edge lies at the zone-boundary point k = (0.5, 0.5, 0): 3.54 mₑ at 3° from a, 29.1 at 3° from the normal to the ab plane and 57 along b, with a harmonic mean of 8.96. Their density-of-states mass, with all bands and valleys, is 8.11 mₑ. At the edge's own wavevector, the next band of its spin lies 0.05 eV lower. Among the states within 0.1 eV of the edge, that vertical distance falls to zero.", "The gap of these bands, 1.80 eV, is well under HSE06's, 4.35, but HSE06 can overstate the gaps of such compounds, so either may be the nearer.", "The remaining notes are on the crystal's structure and ground state.", "Without a U, the gap in r²SCAN of a compound with moments on an open d shell can be several times too narrow."]}, "run_times": {"this_property": ["r²SCAN single point with band energies, 6 runs (44 atoms, 72 k-points, spin-polarised): from 2.0 min (bands at 33 k-points) to 6.6 min (bands at 119 k-points) on 16 vCPUs (AMD EPYC), summing to 29 min.", "BoltzTraP2, band interpolation and Boltzmann transport (44 atoms, 12 bands, 124 irreducible k-points): 5 s on 4 vCPUs (AMD EPYC).", "Together these used 7.6 vCPU-hours."]}}